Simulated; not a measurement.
{"formula": "Cs2AgGaF6", "space_group": "Fm-3m", "property": "spin–orbit splittings at the band edges", "method": {"name": "r²SCAN with spin–orbit coupling", "program": "dft", "known_error": "In our tests on 11 semiconductors with no atom heavier than tellurium, r²SCAN's split-off energies were typically 5% under the measured ones (in Carrier and Wei, arXiv:cond-mat/0403409), while its gaps are usually too narrow, and its spin splittings have had only one test against measurement (Sakano et al., arXiv:1205.3005)."}, "notes": ["The bands, and so the gap, were made self-consistent with spin–orbit coupling, with no atom moved.", "The crystal has an inversion, which with time reversal keeps every level twofold, so no band's spins are split.", "Coordinates of k are in the reciprocal axes of the conventional cell.", "The remaining notes are on the crystal's structure and ground state.", "r²SCAN puts Cu's and Ag's filled d levels too high, so such a compound's gap is typically 1 to 2 eV too narrow, and can close."], "structure": {"cell": {"a": 8.794}, "sites": [["Cs", "8c", 0.25, 0.25, 0.25], ["Ag", "4a", 0, 0, 0], ["Ga", "4b", 0.5, 0.5, 0.5], ["F", "24e", 0.2828, 0, 0]], "relaxed_in": "r²SCAN", "starting_structure": "a calculated one from the Materials Project"}, "values": {"r²SCAN_gap_without_the_coupling_eV": 3.42, "r²SCAN_gap_with_the_coupling_eV": 3.36, "valence_top_at": "near k = (0.83, 0, 0)", "conduction_bottom_at": "Γ", "valence_spin_splitting_meV": 0, "valence_spin_splitting_coefficient_α_eV_Å": 0, "conduction_spin_splitting_meV": 0, "conduction_spin_splitting_coefficient_α_eV_Å": 0}, "ground_state": {"method": "r²SCAN", "program": "dft", "energy_above_hull_meV_per_atom": 0, "magnetic_order": "none"}, "notes_on_the_results": {"notes": ["Without the coupling, neither edge is a threefold level that lies clear of the other bands, so no split-off energy is given."]}, "run_times": {"this_property": ["r²SCAN+SOC single point with band energies (10 atoms, 4×4×4 k-mesh, with a search for the band edges over many further k-points): 4 s on 16 vCPUs (AMD EPYC)."]}}